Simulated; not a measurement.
{"formula": "ZrAl8C7", "space_group": "R-3m", "property": "vacancy", "of": {"defect": "Zr vacancy", "charge": 0}, "method": {"name": "r²SCAN supercell, relaxed in a fixed cell", "program": "dft", "known_error": "In 25 pure metals the vacancy's energy was 0.3 eV from the measured one on average and up to 1.1 eV off; no alloy or metallic compound was checked, and of magnetic compounds only two oxides, whose O vacancies were 0.3 and 0.9 eV too high."}, "caution": "The crystal's structure or ground state is in some doubt; see the notes after the results.", "values": {"formation_energy_with_its_atom_put_in_its_element_eV": null, "element_as": null, "change_of_net_moment_muB": null}, "structure": {"cell": {"a": 3.343, "c": 57.826}, "sites": [["Zr", "3a", 0, 0, 0], ["Al", "6c", 0, 0, 0.1839], ["Al", "6c", 0, 0, 0.2544], ["Al", "6c", 0, 0, 0.3733], ["Al", "6c", 0, 0, 0.4438], ["C", "3b", 0, 0, 0.5], ["C", "6c", 0, 0, 0.217], ["C", "6c", 0, 0, 0.3095], ["C", "6c", 0, 0, 0.4066]], "relaxed_in": "r²SCAN", "starting_structure": "a calculated one from the Materials Cloud three-dimensional crystals database, as copied in the data set Massive Atomic Diversity"}, "ground_state": {"method": "r²SCAN", "program": "dft", "energy_above_hull_meV_per_atom": 11, "magnetic_order": "none"}, "notes_on_the_results": {"notes": ["Its energy isn't settled. It seems to shift the Fermi level of so small a supercell, which can make its energy far too high. In a supercell of 112 atoms that repeats every 8.8 Å, the calculation gave 7.25 eV for the vacancy, against ω-Zr (space group P6/mmm, lower in r²SCAN than its usual form). A lone vacancy's energy in this crystal may be very different, so nothing here counts as a value. A learned potential (PET-OMat) gave DFT its first guess. Two further starting structures for DFT had two opposite C inside the vacancy as a dimer, which published calculations find lowest in rock-salt carbides of Ti, Zr, Hf and V, though not of Nb or Ta (Smirnova et al., arXiv:2310.04841). Those gave no lower form.", "The remaining notes are on the crystal's structure and ground state.", "The ground state's bands, in r²SCAN, touch or overlap only slightly, and that functional can close a real gap."]}, "run_times": {"this_property": ["Choice of a supercell: 2 s on 16 vCPUs (AMD EPYC).", "The learned potential PET-OMat, relaxations of a supercell with a vacancy (111 atoms, 1 defect position): 81 s on 16 vCPUs (AMD EPYC).", "r²SCAN relaxation in a fixed cell, 4 runs (18 k-points): from 39 s (111 atoms, 5 steps) to 53 s (111 atoms, 7 steps) on 16 vCPUs (AMD EPYC), summing to 3.1 min.", "r²SCAN single point, 9 runs: from 31 s (111 atoms, 18 k-points) to 3.4 min (111 atoms, 140 k-points) on 16 vCPUs (AMD EPYC), summing to 11 min.", "r²SCAN single point (16 atoms, 126 k-points): 16 s on 4 vCPUs (AMD EPYC).", "Together these used 4.2 vCPU-hours.", "Its runs, timed or not, include those on the perfect crystal, but not any shared ones behind its element's energy."]}}